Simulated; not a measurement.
{"formula": "LiTaO2", "space_group": "P6_3/mmc", "property": "point defect", "of": {"defect": "Li vacancy"}, "method": {"name": "HSE06 supercell at one k-point, with the atoms held where r²SCAN left them after a search in PBEsol, and corrected for its size", "program": "VASP 6.6.1, with our DFT code for the band gap and the permittivities, and pydefect 0.10.1 for the correction", "known_error": "This sort of defect wasn't checked systematically, but donors' levels deeper than 0.1 eV were 0.3 eV from measured ones on average, and anion vacancies' 0.5 eV."}, "notes": ["Charges from +3 to −1 were calculated, in a supercell of 96 atoms whose images lie 10.0 Å apart. There, at one mean-value k-point, away from Γ, VASP relaxed eleven defect structures with PBEsol, and then, with r²SCAN, the best at each charge that the defect held. A relaxation stops, often at its first step in the second functional, once it is predicted to gain under 4 meV more in the first or 8 meV in the second, and that gain is counted. One that runs out of steps may have up to 50 meV left. The size correction (after Kumagai and Oba) uses a static permittivity of 8.7 to 16.7 by axis.", "A shallow level's depth isn't the hybrid's own, since the model takes its mass and permittivity from the study in r²SCAN. In such a compound of Ta, HSE06's gap may be too wide as well as too narrow, and the levels' depths err with it.", "The remaining notes are on the crystal's structure and ground state.", "The gap in r²SCAN is typically 20 to 30% too narrow, by our tests.", "With spin–orbit coupling a gap in r²SCAN is usually too narrow, so it needn't be nearer the real one than the gap without."], "caution": "Some of these results are doubtful; see the notes after them.", "structure": {"cell": {"a": 2.891, "c": 10.48}, "sites": [["Li", "2a", 0, 0, 0], ["Ta", "2c", "1/3", "2/3", 0.25], ["O", "4f", "1/3", "2/3", 0.6227]], "relaxed_in": "r²SCAN", "starting_structure": "a calculated one from the Alexandria database"}, "values": {"host_band_gap_eV": 2.69, "stable_charges": [0, -1], "transition_levels": [{"charges": "0/-1", "above_valence_band_eV": 0.05, "below_conduction_band_eV": 2.64, "kind": "shallow acceptor"}]}, "ground_state": {"method": "r²SCAN", "program": "our DFT code", "energy_above_hull_meV_per_atom": 0, "magnetic_order": "none"}, "notes_on_the_results": {"notes": ["VASP then ran HSE06 on two of the defect's structures and on the perfect cell, with the atoms held. Those are the states that were stable in r²SCAN or might become so, and the hybrid hasn't tested any other charge. The valence-band top is the perfect cell's highest level, moved by r²SCAN's step from its k-point to the true top, and the gap of 2.7 eV is HSE06's by our DFT code. These values leave out spin–orbit coupling, which narrows the ground state's gap by 0.22 eV.", "As the Fermi level rises through the gap, the defect's charge goes from 0 to −1. (0/−1) is shallow: no deeper state of its hole was found, and a hydrogen-like model with a calculated band mass of 0.68 free-electron masses binds it by roughly 0.051 eV. No positive state was found to be stable in the gap.", "Counting from the valence-band top, the study from r²SCAN's energies, in the same gap, has (0/−1) shallow, about 0.051 eV from the valence-band top by a hydrogen-like model.", "At a charge of −1, its 6 nearest O (at first 2.11 Å away) move about 0.05 Å outwards.", "In HSE06 some of the charge is in a band at a charge of 0, so that state is left out.", "These further numbers aren't settled. A state at a charge of 0 isn't counted, since some of the charge is in a band. If it is counted, then by HSE06's own states, at 0 and −1, (0/−1) lies 0.06 eV above the valence-band top. The energy of so spread a hole depends on the cell. At its one k-point, the perfect crystal's highest filled level lies 0.37 eV below the valence-band top, and the hole gains up to 0.14 eV by exchange with itself."]}, "run_times": {"this_property": ["Our DFT code, r²SCAN single point (8 atoms, 192 k-points): 3 s on 4 vCPUs (Intel Xeon 6975P-C).", "Our DFT code, HSE06 single point with band energies (8 atoms, 192 k-points, bands at 3 k-points): 24 s on 16 vCPUs (AMD EPYC).", "Our DFT code, r²SCAN single point with band energies (8 atoms, 300 k-points, bands at 4 k-points): 6 s on 4 vCPUs (AMD EPYC).", "Our DFT code, r²SCAN DFPT Γ-point phonons, permittivity and Born charges with their ground state (8 atoms, 243 k-points, further k-points of its own for the field's response): 12 s on 16 vCPUs (AMD EPYC).", "pydefect, finite-size charge corrections, 19 runs: 2 to 3 s each on 4 vCPUs, summing to 42 s.", "Its runs, timed or not, include those on the perfect crystal, and the semilocal search for the defect's structures."]}}